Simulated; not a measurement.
{"formula": "Cu2CdIn2Se5", "space_group": "Cm", "property": "surface energy and work function", "of": {"face": "(1 0 0)", "terminations": ["CuSe, with Se at 1.97 Å beneath it as cut", "InSe, with CuSe at 1.99 Å beneath it as cut"]}, "method": {"name": "r²SCAN+rVV10 on a slab", "program": "dft", "known_error": "In our r²SCAN tests, work functions were 0.2 eV too low on average and up to 0.7 (37 faces of 16 crystals), and five elements' mean surface energies within 21% of measurement; compounds' are untested."}, "notes": ["The surface stress is rough: in our test on one face of a metal, it went from 0.8 to 1.9 N/m with the mesh and the thickness.", "The cut breaks 4.1 Cu–Se (2.40 Å) and 4.1 In–Se (2.64 Å) bonds per nm², for the two new faces together.", "The slab's two sides differ, so its energy and stress are their means, and any pair of numbers is in the order of the terminations.", "The slab is bare and stoichiometric. A learned potential (PET-OMat) chose its cut and starting positions, from which r²SCAN+rVV10 relaxed it, with its middle held. A reconstruction may have been missed, and no other thickness was tried.", "The remaining notes are on the crystal's structure and ground state.", "r²SCAN+rVV10 puts Cu's and Ag's filled d levels too high, so such a compound's gap is typically 0.6 to 1.1 eV too narrow, and can close."], "caution": "Some of these results are doubtful; see the notes after them.", "structure": {"cell": {"a": 21.541, "b": 4.139, "c": 5.826, "beta": 105.61}, "sites": [["Cu", "2a", 0, 0, 0], ["Cu", "2a", 0.1914, 0, 0.1984], ["Cd", "2a", 0.4007, 0, 0.417], ["In", "2a", 0.5951, 0, 0.6087], ["In", "2a", 0.7939, 0, 0.8169], ["Se", "2a", 0.0953, 0, 0.3332], ["Se", "2a", 0.288, 0, 0.5324], ["Se", "2a", 0.4988, 0, 0.7927], ["Se", "2a", 0.6948, 0, 0.9895], ["Se", "2a", 0.9031, 0, 0.1385]], "relaxed_in": "r²SCAN+rVV10", "starting_structure": "a calculated one, made by putting other elements into a structure from the Materials Project or the Crystallography Open Database and relaxing it with the learned potential PET-OMat", "slab": {"atoms": 20, "thickness_A": 20.7, "surface_cell": {"a": 4.14, "b": 5.83, "gamma": 90.0}}}, "values": {"mean_surface_energy_J_per_m2": 0.66, "work_function_eV": [5.52, 4.3], "mean_tensile_surface_stress_averaged_over_directions_N_per_m": 0.6, "outer_atoms_move_out_from_slab_middle_A": [{"Cu": -0.58, "Se": 0.12}, {"In": -0.79, "Se": 0.39}]}, "ground_state": {"method": "r²SCAN+rVV10", "program": "dft", "energy_above_hull_meV_per_atom": 11, "magnetic_order": "none"}, "notes_on_the_results": {"notes": ["Relaxing moves In atoms by up to 1.1 Å, so the values are of a face that has rearranged, and may no longer end as it was cut.", "Another cut of this face gives 0.65 J/m², as the mean of its two sides."]}, "run_times": {"this_property": ["The learned potential PET-OMat, first guess at the structure, which DFT may not use (10 atoms): 9 s on 4 vCPUs (AMD EPYC).", "The learned potential PET-OMat, screening and relaxations of candidate slabs, 3 runs (at most 112 atoms): from 55 s (1 face) to 3.3 min (14 faces) on 16 vCPUs, summing to 5.4 min.", "r²SCAN+rVV10 relaxation in a fixed cell, 5 runs (cell with vacuum): from 53 s (20 atoms, 63 k-points, 4 steps) to 7.6 min (60 atoms, 20 k-points, 8 steps) on 16 vCPUs (AMD EPYC), summing to 19 min.", "r²SCAN+rVV10 single point, 8 runs: from 75 s (20 atoms, 140 k-points, cell with vacuum) to 4.0 min (60 atoms, 35 k-points, cell with vacuum) on 16 vCPUs (AMD EPYC), summing to 19 min.", "r²SCAN+rVV10 single point with band energies (50 atoms, 30 k-points, bands at 14 k-points, cell with vacuum): 3.5 min on 16 vCPUs (AMD EPYC).", "Together these used 13 vCPU-hours.", "These runs were for 5 cuts of its faces together."]}}